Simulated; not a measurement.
{"formula": "Mo0.487W0.513S2", "space_group": "R3m", "property": "random alloy", "of": {"alloy": "Mo1-xWxS2", "x": 0.513}, "method": {"name": "r²SCAN+rVV10 on a special quasirandom cell of 117 atoms, at 0 K and without the entropy of mixing; the gap is HSE06's without spin–orbit coupling, self-consistent on one k-point, plus what a dense mesh adds in the end members, and with degenerate band edges averaged", "program": "The DFT code, and icet 4.0 for the arrangement", "known_error": "In our tests on 150 semiconductors to which it gave 1 to 4 eV, HSE06 missed the measured gap by 0.3 eV on average, and was up to about 1 eV too narrow in ionic ones; in 15 alloys, mostly of tetrahedral semiconductors, its bowing was 0.2 eV off on average."}, "notes": ["A point with no name holds a band edge of an end member, and in the alloy may lie on a valley's slope.", "The distances are means over each shared site's 6 nearest atoms.", "The formation energy is relative to bcc Mo, bcc W and orthorhombic S₈.", "Our list of phases has no other structure of this formula, so none was compared.", "Coordinates of k are in the reciprocal axes of the conventional cell."], "values": {"band_gap_eV": 1.51, "band_gap_with_spin_orbit_eV": 1.49, "gap_type": "indirect", "valence_top_at": "zone-boundary point k = (0, 0, 1.5)", "conduction_bottom_at": "near k = (0.33, 0.33, 0)", "least_direct_gap_at_the_points_calculated_eV": 2.19, "gaps_to_the_conduction_edge_at_other_points_eV": {"near k = (0.18, 0.18, 0)": 1.54}, "bowing_at_this_x_eV": 0.1, "end_members_gaps_in_this_structure_eV": {"MoS2": 1.42, "WS2": 1.6}, "mixing_energy_meV_per_atom": -1.6, "interaction_parameter_eV_per_shared_site": -0.02, "formation_energy_eV_per_atom": -0.954, "density_g_per_cm3": 6.28, "volume_Å3_per_atom": 18.09, "volume_above_vegards_law_percent": 0.1, "mean_nearest_neighbour_distances_Å": {"Mo–S": 2.41, "W–S": 2.4}}, "structure": {"cell": {"a": 3.174, "c": 18.657}, "sites": [[{"Mo": 0.487, "W": 0.513}, "3a", 0, 0, 0], ["S", "3a", 0, 0, 0.2499], ["S", "3a", 0, 0, 0.4168]], "relaxed_in": "r²SCAN+rVV10", "starting_structure": "one between the relaxed MoS2 and WS2, both begun in the structure of MoS2, which is a measured one from the Crystallography Open Database"}, "ground_state": {"method": "r²SCAN+rVV10", "program": "dft", "energy_above_hull_meV_per_atom": 0}, "notes_on_the_results": {"notes": ["The gap with spin–orbit coupling is HSE06's, less the 0.02 eV that the coupling takes from r²SCAN+rVV10's gap in this cell.", "The structure is the supercell's average, in MoS2's symmetry, and the atoms lie up to 0.02 Å from its sites. A learned potential took the relaxation's first steps, and DFT finished it."]}, "run_times": {"this_property": ["r²SCAN+rVV10 single point, 4 runs (3 atoms): from 3 s (196 k-points, spin-polarised) to 9 s (312 k-points) on 4 vCPUs (AMD EPYC), summing to 22 s.", "r²SCAN+rVV10 relaxation, 4 runs (3 atoms): from 4 s (196 k-points, 8 steps) to 9 s (196 k-points, 7 steps) on 4 vCPUs (AMD EPYC), summing to 24 s.", "r²SCAN+rVV10 relaxation (117 atoms, 2×2×2 k-mesh, 6 steps): 2.3 min on 16 vCPUs (AMD EPYC).", "r²SCAN+rVV10 single point with band energies, 6 runs (3 atoms): from 3 s (196 k-points, bands at 38 k-points) to 5 s (39 k-points, bands at 3 k-points) on 4 vCPUs (AMD EPYC), summing to 23 s.", "r²SCAN+rVV10 single point with band energies (117 atoms, 1 k-point, bands at 7 k-points): 64 s on 16 vCPUs (AMD EPYC).", "The learned potential PET-MAD, first guess at the structure, which DFT may not use (3 atoms): 16 s on 4 vCPUs (AMD EPYC).", "The learned potential PET-MAD, relaxations of the shaken end members, with the choice of their supercell (117 atoms): 47 s on 4 vCPUs (AMD EPYC).", "HSE06 single point with band energies, 4 runs (3 atoms, bands at 3 k-points): from 8 s to 14 s (both of those: 432 k-points) on 16 vCPUs (AMD EPYC), summing to 42 s.", "icet and the learned potential PET-MAD, search for a special quasirandom structure, and its relaxation to start DFT from (117 atoms): 61 s on 4 vCPUs (AMD EPYC).", "r²SCAN+rVV10+SOC single point with band energies, 2 runs (3 atoms, 39 k-points, bands at 3 k-points): 5 to 8 s each on 4 vCPUs (AMD EPYC).", "r²SCAN+rVV10+SOC single point with band energies (117 atoms, 1 k-point, bands at 2 k-points): 2.0 min on 16 vCPUs (AMD EPYC).", "HSE06 single point with unfolded bands (117 atoms, 1 k-point, bands at 3 k-points): 21 min on 32 vCPUs (Intel Xeon).", "Together these used 13 vCPU-hours.", "Its runs, timed or not, include those on its pure end members."]}}